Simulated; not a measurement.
{"material": "VRh₃ on BeTe(001)", "family": "metallic compounds on III–V and II–VI semiconductors", "design": {"semiconductor": "BeTe", "face": "(001)", "contact": "VRh3"}, "name": "VRh₃ on BeTe(001)", "semiconductor": "BeTe", "semiconductor_face": "(001)", "contact": "VRh3", "contact_structure": "relaxed from COD 1523066", "contact_space_group": "Pm-3m", "spin": "none, so any magnetic order is left out", "terminating_element": null, "segregated_element": null, "method": "Periodic cells of alternating semiconductor and contact, each with two interfaces and its own orientation of the contact, which takes the strain. The learned potential PET-MAD chose each cell's endings and arrangement. Our DFT code then relaxed all but the semiconductor's middle in r²SCAN (PAW, 480 eV). A barrier joins r²SCAN's Fermi level to the bulk's HSE06 band edges through the electrostatic potential in that middle, with spin–orbit coupling in the valence edge. It and the interface energy are means of the cell's two interfaces. The interface energy is against the bulk semiconductor and the strained contact, whose strain energy is the learned potential's, at the chemical potentials given, which are in the middle of any range that is left free, and against the pure element for any added atoms. That with no reservoir has each cell at the potentials that favour it least, of those that the two crystals allow. A relaxation has settled once its forces are under 0.12 eV/Å and the next step promises under 0.03 eV, or once they are under 0.35 eV/Å and two steps have gained under 0.03 eV.", "check_against_measurements": {"summary": "This method failed its comparison with measurements on such contacts. Against 47 published barriers of cleanly laid contacts on III–V crystals, nearly all pure metals and two on an antimony-covered face, it was 0.30 eV off (root mean square), and 0.19 eV too low on average. The difference between two contacts on one crystal was 0.22 eV off, which is worse than the 0.17 eV of predicting none, though the difference between two semiconductors under one metal did beat that. These compounds, the ordered alloys and interface energies are unchecked. So these values are this method's, and aren't known to be a real contact's.", "properties": {}}, "notes": ["every interface is clean and at 0 K; the search lets the outer 3 to 4 Å of each crystal mix, which for a reactive metal can take up most or all of the contact, as that may be only 11 Å thick", "the search is short and can miss the lowest arrangement, and the barriers have no image lowering or band bending", "the k-mesh is shifted to leave out the zone's centre, so states at a band's very edge aren't sampled; a negative barrier means that the Fermi level lies in the band, and its size is rough", "VASP supplied the band edges' small steps from the k-mesh to the true extrema, and the spin–orbit shift", "the comparison with measurements above has no II–VI crystal; in a separate one, electron barriers on ZnS, ZnTe and CdTe were nearly 0.4 eV too low"], "caution": "Some of these results are doubtful; see the notes after them.", "electron_barrier_eV": 2.26, "hole_barrier_eV": 0.15, "hse06_band_gap_eV": 2.41, "interface_energy_J_per_m2": 0.53, "interface_energy_with_no_reservoir_J_per_m2": 1.01, "values_are": "means over the cells", "cells_without_a_result": 0, "barrier_standard_error_eV": 0.18, "barrier_standard_error_is": "from these cells' scatter", "chemical_potentials_against_the_elements_eV": {"Be": -0.47, "Te": -0.47, "V": -0.83, "Rh": -0.28}, "cells": [{"contact_face": "(100)", "contact_strains_percent": [6.0, 6.0], "area_angstrom2": 64.1, "formula": "Be31Rh56Te36V16", "electron_barrier_eV": 2.08, "hole_barrier_eV": 0.33, "interface_energy_J_per_m2": 0.17, "rough_electron_barriers_at_the_semiconductors_upper_and_lower_faces_from_the_field_in_its_middle_eV": [2.18, 1.98], "k_mesh": [4, 4, 1], "largest_force_eV_per_angstrom": 0.085, "relaxation_settled": true, "thickest_mixed_layer_angstrom": 0.0, "contact_atoms": 72, "contact_atoms_over_3.6_angstrom_from_the_semiconductors": 46, "structure_from_the_learned_potential": {"lattice_angstrom": [[8.005, 0.0, 0.0], [0.0, 8.005, 0.0], [-4.003, -0.004, 39.854]], "species": ["Rh", "Rh", "Rh", "Rh", "V", "V", "V", "V", "Rh", "Rh", "Rh", "Rh", "Rh", "Rh", "Rh", "Rh", "Te", "Te", "Te", "Te", "Be", "Be", "Be", "Te", "Te", "Te", "Te", "Be", "Be", "Be", "Be", "Te", "Te", "Te", "Te", "Be", "Be", "Be", "Be", "Te", "Te", "Te", "Te", "Be", "Be", "Be", "Be", "Te", "Te", "Te", "Te", "Be", "Be", "Be", "Be", "Te", "Te", "Te", "Te", "Be", "Be", "Be", "Be", "Te", "Te", "Te", "Te", "Be", "Be", "Be", "Be", "Te", "Te", "Te", "Te", "Be", "Be", "Te", "Te", "Te", "Te", "Be", "Be", "Rh", "Rh", "Rh", "Rh", "Rh", "Rh", "Rh", "Rh", "V", "V", "V", "V", "Rh", "Rh", "Rh", "Rh", "Rh", "Rh", "Rh", "Rh", "Rh", "Rh", "Rh", "Rh", "V", "V", "V", "V", "Rh", "Rh", "Rh", "Rh", "Rh", "Rh", "Rh", "Rh", "Rh", "Rh", "Rh", "Rh", "V", "V", "V", "V", "Rh", "Rh", "Rh", "Rh", "Rh", "Rh", "Rh", "Rh", "Rh", "Rh", "Rh", "Rh"], "cartesian_positions_angstrom": [[3.776, 2.007, -14.814], [0.231, 2.005, -14.813], [7.796, 6.009, -14.814], [4.216, 6.006, -14.812], [6.007, 4.225, -14.753], [6.009, 7.788, -14.752], [2.004, 0.215, -14.742], [2.007, 3.796, -14.742], [6.007, 2.005, -13.418], [2.005, 6.008, -13.355], [4.01, 3.996, -13.074], [-0.0, 0.016, -13.074], [4.01, 0.015, -13.076], [8.005, 3.996, -13.075], [2.005, 2.003, -12.875], [6.008, 6.006, -12.914], [3.841, 6.01, -11.387], [0.169, 6.008, -11.386], [4.188, 2.006, -11.326], [7.826, 2.007, -11.326], [2.002, 2.002, -10.042], [2.002, 6.005, -9.684], [6.0, 2.005, -9.472], [6.006, 4.137, -8.532], [6.006, 7.878, -8.531], [2.003, 0.067, -8.493], [2.005, 3.937, -8.494], [7.938, 3.986, -7.079], [4.073, 0.02, -7.078], [4.074, 3.984, -7.078], [7.937, 0.021, -7.078], [3.993, 6.003, -5.672], [4.006, 2.001, -5.65], [0.011, 6.004, -5.672], [-0.002, 2.002, -5.651], [6.004, 2.001, -4.245], [6.004, 6.004, -4.245], [2.001, 2.001, -4.245], [2.001, 6.004, -4.245], [6.004, 4.002, -2.83], [6.004, 8.005, -2.83], [2.001, 4.002, -2.83], [2.001, 8.005, -2.83], [0.0, 0.0, -1.415], [0.0, 4.002, -1.415], [4.002, 0.0, -1.415], [4.002, 4.002, -1.415], [0.0, 2.001, 0.0], [0.0, 6.004, 0.0], [4.002, 2.001, 0.0], [4.002, 6.004, 0.0], [2.001, 6.004, 1.415], [2.001, 2.001, 1.415], [6.004, 6.004, 1.415], [6.004, 2.001, 1.415], [2.001, 8.005, 2.83], [2.001, 4.002, 2.83], [6.004, 8.005, 2.83], [6.004, 4.002, 2.83], [4.002, 4.002, 4.245], [4.002, 0.0, 4.245], [8.005, 4.002, 4.245], [8.005, 0.0, 4.245], [3.976, 6.008, 5.658], [3.984, 1.994, 5.656], [0.024, 5.997, 5.658], [0.016, 2.006, 5.656], [6.001, 6.003, 7.026], [6.001, 1.997, 7.046], [1.999, 1.998, 7.119], [1.999, 6.001, 7.145], [6.195, 7.989, 8.432], [5.811, 4.011, 8.427], [1.942, 0.014, 8.6], [2.059, 3.979, 8.597], [7.886, 3.97, 9.425], [4.119, 0.045, 9.426], [7.96, 6.007, 11.075], [4.046, 5.994, 11.075], [4.235, 1.993, 11.158], [7.773, 2.002, 11.158], [1.989, 7.929, 11.692], [2.018, 4.066, 11.694], [2.002, 1.996, 12.562], [2.002, 5.999, 12.87], [0.026, 0.002, 12.847], [3.979, 3.992, 12.849], [6.003, 6.0, 12.762], [3.97, -0.005, 12.836], [0.032, 4.0, 12.834], [6.002, 1.998, 13.157], [2.003, 0.191, 14.576], [1.999, 3.803, 14.575], [5.995, 7.744, 14.616], [6.014, 4.255, 14.616], [0.245, 1.989, 14.606], [3.754, 2.004, 14.608], [7.853, 6.014, 14.61], [4.153, 5.986, 14.61], [3.995, 4.001, 16.362], [3.997, -0.006, 16.344], [0.007, 4.003, 16.343], [0.004, -0.004, 16.363], [2.002, 6.002, 16.146], [2.001, 1.998, 16.618], [6.004, 6.0, 16.589], [6.004, 1.999, 16.088], [2.002, 4.25, 18.106], [2.003, -0.252, 18.104], [6.005, 3.751, 18.079], [6.004, 0.248, 18.082], [3.794, 6.004, 18.104], [4.229, 1.994, 18.09], [0.208, 5.996, 18.105], [-0.227, 2.004, 18.089], [4.008, 3.999, 19.827], [4.004, -0.0, 19.833], [-0.004, 3.999, 19.834], [-0.001, 0.0, 19.826], [2.003, 6.001, 20.099], [2.002, 2.0, 19.562], [6.005, 6.003, 19.573], [6.005, 1.999, 20.095], [2.004, 3.754, 21.583], [2.002, 0.247, 21.585], [6.005, 4.248, 21.584], [6.007, -0.245, 21.582], [4.222, 6.001, 21.568], [3.781, 2.002, 21.566], [-0.218, 6.005, 21.568], [0.222, 1.997, 21.567], [4.005, 4.003, 23.295], [4.008, -0.0, 23.292], [-0.0, 4.003, 23.292], [-0.004, -0.001, 23.297], [2.003, 6.005, 23.048], [2.004, 2.0, 23.548], [6.006, 6.003, 23.55], [6.005, 2.003, 23.049]]}, "structure_relaxed_in_r2scan": {"lattice_angstrom": [[8.005, 0.0, 0.0], [0.0, 8.005, 0.0], [-4.005, -0.007, 39.841]], "species": ["Rh", "Rh", "Rh", "Rh", "V", "V", "V", "V", "Rh", "Rh", "Rh", "Rh", "Rh", "Rh", "Rh", "Rh", "Te", "Te", "Te", "Te", "Be", "Be", "Be", "Te", "Te", "Te", "Te", "Be", "Be", "Be", "Be", "Te", "Te", "Te", "Te", "Be", "Be", "Be", "Be", "Te", "Te", "Te", "Te", "Be", "Be", "Be", "Be", "Te", "Te", "Te", "Te", "Be", "Be", "Be", "Be", "Te", "Te", "Te", "Te", "Be", "Be", "Be", "Be", "Te", "Te", "Te", "Te", "Be", "Be", "Be", "Be", "Te", "Te", "Te", "Te", "Be", "Be", "Te", "Te", "Te", "Te", "Be", "Be", "Rh", "Rh", "Rh", "Rh", "Rh", "Rh", "Rh", "Rh", "V", "V", "V", "V", "Rh", "Rh", "Rh", "Rh", "Rh", "Rh", "Rh", "Rh", "Rh", "Rh", "Rh", "Rh", "V", "V", "V", "V", "Rh", "Rh", "Rh", "Rh", "Rh", "Rh", "Rh", "Rh", "Rh", "Rh", "Rh", "Rh", "V", "V", "V", "V", "Rh", "Rh", "Rh", "Rh", "Rh", "Rh", "Rh", "Rh", "Rh", "Rh", "Rh", "Rh"], "cartesian_positions_angstrom": [[3.741, 2.007, -14.801], [0.266, 2.006, -14.801], [7.769, 6.01, -14.802], [4.243, 6.009, -14.803], [6.007, 4.223, -14.716], [6.006, 7.796, -14.716], [2.004, 0.198, -14.7], [2.004, 3.816, -14.701], [6.006, 2.007, -13.404], [2.004, 6.009, -13.325], [4.007, 4.0, -13.057], [-0.0, 0.014, -13.057], [4.007, 0.013, -13.058], [8.005, 4.0, -13.058], [2.004, 2.007, -12.833], [6.006, 6.01, -12.895], [3.844, 6.01, -11.396], [0.163, 6.008, -11.397], [4.213, 2.006, -11.349], [7.798, 2.007, -11.349], [2.003, 2.005, -10.066], [2.003, 6.007, -9.694], [6.005, 2.003, -9.487], [6.004, 4.129, -8.534], [6.005, 7.882, -8.534], [2.002, 0.072, -8.518], [2.003, 3.938, -8.519], [7.94, 3.984, -7.08], [4.068, 0.02, -7.079], [4.068, 3.984, -7.079], [7.94, 0.02, -7.079], [3.992, 6.004, -5.678], [4.003, 2.002, -5.657], [0.011, 6.004, -5.677], [-0.0, 2.002, -5.657], [6.004, 2.001, -4.245], [6.004, 6.004, -4.245], [2.001, 2.001, -4.245], [2.001, 6.004, -4.245], [6.004, 4.002, -2.83], [6.004, 8.005, -2.83], [2.001, 4.002, -2.83], [2.001, 8.005, -2.83], [0.0, 0.0, -1.415], [0.0, 4.002, -1.415], [4.002, 0.0, -1.415], [4.002, 4.002, -1.415], [0.0, 2.001, 0.0], [0.0, 6.004, 0.0], [4.002, 2.001, 0.0], [4.002, 6.004, 0.0], [2.001, 6.004, 1.415], [2.001, 2.001, 1.415], [6.004, 6.004, 1.415], [6.004, 2.001, 1.415], [2.001, 8.005, 2.83], [2.001, 4.002, 2.83], [6.004, 8.005, 2.83], [6.004, 4.002, 2.83], [4.002, 4.002, 4.245], [4.002, 0.0, 4.245], [8.005, 4.002, 4.245], [8.005, 0.0, 4.245], [3.975, 6.005, 5.663], [3.982, 1.998, 5.663], [0.023, 6.001, 5.664], [0.015, 2.003, 5.663], [6.001, 6.003, 7.022], [6.001, 2.0, 7.04], [1.998, 2.001, 7.118], [1.999, 6.005, 7.141], [6.17, 7.992, 8.426], [5.831, 4.012, 8.424], [1.941, 0.017, 8.602], [2.055, 3.986, 8.599], [7.89, 3.979, 9.457], [4.112, 0.026, 9.459], [7.947, 6.012, 11.082], [4.058, 5.989, 11.081], [4.221, 1.997, 11.167], [7.784, 2.0, 11.166], [1.979, 7.95, 11.623], [2.022, 4.05, 11.624], [2.0, 1.998, 12.586], [2.0, 6.0, 12.82], [0.015, -0.002, 12.86], [3.985, 3.999, 12.86], [6.002, 6.0, 12.774], [3.974, -0.01, 12.835], [0.025, 4.005, 12.836], [6.003, 1.998, 13.131], [2.008, 0.162, 14.58], [1.993, 3.834, 14.579], [5.99, 7.769, 14.595], [6.016, 4.232, 14.596], [0.262, 1.996, 14.607], [3.739, 1.999, 14.607], [7.852, 6.006, 14.608], [4.154, 5.995, 14.608], [3.991, 3.997, 16.365], [3.994, -0.002, 16.355], [0.009, 3.999, 16.355], [0.008, -0.0, 16.365], [2.0, 6.002, 16.163], [2.001, 1.998, 16.599], [6.003, 6.0, 16.563], [6.002, 1.998, 16.107], [2.002, 4.242, 18.101], [1.999, -0.244, 18.1], [6.002, 3.763, 18.081], [6.004, 0.235, 18.082], [3.782, 6.002, 18.107], [4.248, 1.997, 18.094], [0.219, 6.0, 18.108], [-0.247, 2.001, 18.094], [4.009, 3.998, 19.83], [4.006, -0.0, 19.833], [-0.008, 3.998, 19.833], [-0.005, -0.0, 19.83], [2.001, 6.001, 20.088], [2.001, 2.0, 19.565], [6.003, 6.002, 19.592], [6.003, 1.998, 20.098], [2.001, 3.767, 21.606], [2.001, 0.232, 21.606], [6.004, 4.233, 21.602], [6.003, -0.234, 21.601], [4.238, 6.001, 21.566], [3.758, 2.0, 21.566], [-0.236, 6.002, 21.566], [0.244, 1.999, 21.566], [4.004, 4.004, 23.299], [4.007, -0.005, 23.3], [-0.004, 4.004, 23.3], [-0.006, -0.004, 23.3], [2.001, 6.002, 23.045], [2.001, 1.999, 23.544], [6.004, 6.002, 23.535], [6.003, 2.0, 23.044]]}}, {"contact_face": "(210)", "contact_strains_percent": [6.0, -5.1], "area_angstrom2": 64.1, "formula": "Be38Rh47Te36V13", "electron_barrier_eV": 2.44, "hole_barrier_eV": -0.03, "interface_energy_J_per_m2": 0.89, "rough_electron_barriers_at_the_semiconductors_upper_and_lower_faces_from_the_field_in_its_middle_eV": [2.34, 2.54], "k_mesh": [4, 4, 1], "largest_force_eV_per_angstrom": 0.096, "relaxation_settled": true, "thickest_mixed_layer_angstrom": 1.9, "contact_atoms": 60, "contact_atoms_over_3.6_angstrom_from_the_semiconductors": 27, "structure_from_the_learned_potential": {"lattice_angstrom": [[8.005, 0.0, 0.0], [0.0, 8.005, 0.0], [1.993, 3.246, 38.9]], "species": ["Rh", "Rh", "V", "V", "Rh", "Rh", "Rh", "Rh", "Be", "V", "Rh", "Rh", "Rh", "Rh", "Rh", "Rh", "Be", "Be", "Be", "Be", "Rh", "Be", "Te", "Te", "Te", "Te", "Be", "Be", "Te", "Te", "Te", "Te", "Be", "Be", "Be", "Be", "Te", "Te", "Te", "Te", "Be", "Be", "Be", "Be", "Te", "Te", "Te", "Te", "Be", "Be", "Be", "Be", "Te", "Te", "Te", "Te", "Be", "Be", "Be", "Be", "Te", "Te", "Te", "Te", "Be", "Be", "Be", "Be", "Te", "Te", "Te", "Te", "Be", "Be", "Be", "Be", "Te", "Te", "Te", "Te", "Be", "Be", "Te", "Te", "Te", "Te", "Be", "Be", "Be", "Be", "Rh", "Rh", "Rh", "Rh", "Rh", "Rh", "V", "V", "Rh", "Rh", "Rh", "Rh", "V", "Rh", "Rh", "V", "Rh", "Rh", "Rh", "Rh", "Rh", "Rh", "V", "V", "Rh", "Rh", "Rh", "Rh", "Rh", "Rh", "V", "V", "Rh", "Rh", "Rh", "Rh", "Rh", "Rh", "V", "V", "Rh", "Rh", "Rh", "Rh"], "cartesian_positions_angstrom": [[3.938, 5.816, -16.241], [0.08, 5.815, -16.238], [2.011, 1.754, -16.145], [6.011, 1.878, -16.061], [2.01, 4.121, -15.585], [6.012, 4.388, -15.433], [8.018, 0.274, -15.436], [4.008, 0.274, -15.437], [6.016, 6.819, -14.881], [2.008, 6.674, -14.832], [8.003, 2.68, -14.464], [4.019, 2.679, -14.463], [6.012, 0.912, -13.66], [3.446, 5.176, -13.582], [0.575, 5.175, -13.58], [2.01, 0.84, -13.556], [6.013, 3.444, -13.445], [2.009, 3.31, -13.418], [4.141, 7.434, -13.286], [7.881, 7.436, -13.284], [6.011, 5.792, -12.913], [2.009, 6.72, -12.408], [7.995, 1.689, -12.013], [4.031, 1.687, -12.013], [4.005, 5.794, -11.103], [0.004, 5.794, -11.106], [1.999, 6.024, -9.48], [6.0, 5.982, -9.421], [6.009, 0.131, -8.545], [2.006, 0.144, -8.528], [6.008, 3.853, -8.482], [2.005, 3.894, -8.491], [4.008, 7.999, -7.116], [8.008, 7.999, -7.116], [4.006, 4.012, -7.08], [8.007, 4.012, -7.08], [4.004, 6.012, -5.65], [4.002, 1.994, -5.646], [0.0, 6.012, -5.65], [0.001, 1.994, -5.646], [6.004, 2.001, -4.245], [6.004, 6.004, -4.245], [2.001, 2.001, -4.245], [2.001, 6.004, -4.245], [6.004, 4.002, -2.83], [6.004, 8.005, -2.83], [2.001, 4.002, -2.83], [2.001, 8.005, -2.83], [0.0, 0.0, -1.415], [0.0, 4.002, -1.415], [4.002, 0.0, -1.415], [4.002, 4.002, -1.415], [0.0, 2.001, 0.0], [0.0, 6.004, 0.0], [4.002, 2.001, 0.0], [4.002, 6.004, 0.0], [2.001, 6.004, 1.415], [2.001, 2.001, 1.415], [6.004, 6.004, 1.415], [6.004, 2.001, 1.415], [2.001, 8.005, 2.83], [2.001, 4.002, 2.83], [6.004, 8.005, 2.83], [6.004, 4.002, 2.83], [4.002, 4.002, 4.245], [4.002, 0.0, 4.245], [8.005, 4.002, 4.245], [8.005, 0.0, 4.245], [4.001, 5.998, 5.635], [4.0, 2.011, 5.676], [-0.001, 5.995, 5.633], [-0.003, 2.005, 5.661], [6.0, 5.997, 7.068], [2.001, 5.998, 7.07], [6.012, 2.009, 7.117], [1.985, 2.011, 7.116], [6.111, 7.971, 8.502], [1.887, 7.974, 8.5], [5.905, 4.031, 8.552], [2.092, 4.031, 8.555], [3.998, 7.604, 9.359], [7.999, 4.532, 9.393], [3.999, 6.262, 11.469], [8.001, 5.992, 11.592], [5.995, 1.938, 11.698], [1.999, 1.937, 11.698], [2.012, 4.01, 12.982], [5.983, 4.01, 12.982], [3.999, 0.156, 13.04], [-0.002, 0.143, 13.061], [5.967, 6.256, 13.286], [2.033, 6.256, 13.287], [3.999, 2.601, 13.367], [-0.003, 2.591, 13.364], [6.006, 0.834, 14.121], [1.99, 0.834, 14.121], [-0.004, 4.89, 14.316], [3.998, 4.886, 14.352], [1.993, 3.224, 15.108], [6.006, 3.224, 15.108], [3.999, 7.241, 15.091], [-0.003, 7.232, 15.095], [-0.004, 1.676, 15.789], [6.003, 5.678, 15.876], [1.996, 5.678, 15.878], [4.0, 1.677, 15.819], [6.002, 0.12, 16.707], [1.996, 0.122, 16.706], [4.001, 4.1, 16.745], [-0.002, 4.096, 16.763], [5.993, 2.528, 17.629], [2.009, 2.528, 17.63], [3.998, 6.544, 17.614], [-0.002, 6.547, 17.63], [5.985, 4.966, 18.42], [2.014, 4.965, 18.42], [4.002, 0.936, 18.42], [-0.001, 0.959, 18.407], [6.021, 7.374, 19.259], [1.982, 7.374, 19.257], [3.999, 3.391, 19.261], [-0.002, 3.363, 19.305], [6.005, 1.779, 20.119], [1.995, 1.778, 20.122], [4.002, 5.819, 20.156], [-0.0, 5.779, 20.091], [6.014, 4.217, 20.917], [1.991, 4.216, 20.917], [4.002, 0.237, 20.974], [-0.002, 0.2, 20.937], [6.106, 6.622, 21.829], [1.895, 6.623, 21.828], [4.003, 2.686, 21.703], [0.0, 2.632, 21.767]]}, "structure_relaxed_in_r2scan": {"lattice_angstrom": [[8.005, 0.0, 0.0], [0.0, 8.005, 0.0], [1.992, 3.233, 38.858]], "species": ["Rh", "Rh", "V", "V", "Rh", "Rh", "Rh", "Rh", "Be", "V", "Rh", "Rh", "Rh", "Rh", "Rh", "Rh", "Be", "Be", "Be", "Be", "Rh", "Be", "Te", "Te", "Te", "Te", "Be", "Be", "Te", "Te", "Te", "Te", "Be", "Be", "Be", "Be", "Te", "Te", "Te", "Te", "Be", "Be", "Be", "Be", "Te", "Te", "Te", "Te", "Be", "Be", "Be", "Be", "Te", "Te", "Te", "Te", "Be", "Be", "Be", "Be", "Te", "Te", "Te", "Te", "Be", "Be", "Be", "Be", "Te", "Te", "Te", "Te", "Be", "Be", "Be", "Be", "Te", "Te", "Te", "Te", "Be", "Be", "Te", "Te", "Te", "Te", "Be", "Be", "Be", "Be", "Rh", "Rh", "Rh", "Rh", "Rh", "Rh", "V", "V", "Rh", "Rh", "Rh", "Rh", "V", "Rh", "Rh", "V", "Rh", "Rh", "Rh", "Rh", "Rh", "Rh", "V", "V", "Rh", "Rh", "Rh", "Rh", "Rh", "Rh", "V", "V", "Rh", "Rh", "Rh", "Rh", "Rh", "Rh", "V", "V", "Rh", "Rh", "Rh", "Rh"], "cartesian_positions_angstrom": [[3.944, 5.821, -16.204], [0.075, 5.821, -16.204], [2.01, 1.746, -16.155], [6.011, 1.869, -16.091], [2.009, 4.145, -15.561], [6.012, 4.367, -15.436], [8.028, 0.266, -15.402], [3.995, 0.265, -15.402], [6.013, 6.816, -14.854], [2.008, 6.653, -14.808], [8.005, 2.676, -14.486], [4.017, 2.676, -14.486], [6.012, 0.951, -13.708], [3.422, 5.146, -13.535], [0.594, 5.147, -13.535], [2.01, 0.825, -13.576], [6.011, 3.434, -13.423], [2.009, 3.267, -13.418], [4.156, 7.407, -13.258], [7.867, 7.408, -13.259], [6.01, 5.704, -12.925], [2.008, 6.7, -12.374], [7.993, 1.662, -12.034], [4.031, 1.66, -12.034], [4.038, 5.806, -11.09], [-0.024, 5.807, -11.091], [2.004, 6.056, -9.442], [6.007, 5.998, -9.358], [6.006, 0.144, -8.53], [2.004, 0.157, -8.5], [6.007, 3.856, -8.478], [2.004, 3.902, -8.516], [4.006, 8.007, -7.092], [8.006, 8.007, -7.092], [4.001, 4.02, -7.077], [8.012, 4.02, -7.077], [4.001, 6.013, -5.655], [4.0, 2.005, -5.654], [0.002, 6.013, -5.655], [0.004, 2.005, -5.654], [6.004, 2.001, -4.245], [6.004, 6.004, -4.245], [2.001, 2.001, -4.245], [2.001, 6.004, -4.245], [6.004, 4.002, -2.83], [6.004, 8.005, -2.83], [2.001, 4.002, -2.83], [2.001, 8.005, -2.83], [0.0, 0.0, -1.415], [0.0, 4.002, -1.415], [4.002, 0.0, -1.415], [4.002, 4.002, -1.415], [0.0, 2.001, 0.0], [0.0, 6.004, 0.0], [4.002, 2.001, 0.0], [4.002, 6.004, 0.0], [2.001, 6.004, 1.415], [2.001, 2.001, 1.415], [6.004, 6.004, 1.415], [6.004, 2.001, 1.415], [2.001, 8.005, 2.83], [2.001, 4.002, 2.83], [6.004, 8.005, 2.83], [6.004, 4.002, 2.83], [4.002, 4.002, 4.245], [4.002, 0.0, 4.245], [8.005, 4.002, 4.245], [8.005, 0.0, 4.245], [4.002, 5.997, 5.649], [4.001, 2.006, 5.69], [-0.001, 5.994, 5.651], [-0.001, 2.0, 5.679], [5.999, 5.986, 7.068], [2.004, 5.987, 7.068], [6.012, 2.009, 7.114], [1.99, 2.01, 7.114], [6.119, 7.969, 8.517], [1.882, 7.969, 8.517], [5.897, 4.018, 8.573], [2.105, 4.018, 8.574], [4.001, 7.595, 9.328], [8.003, 4.506, 9.368], [4.0, 6.235, 11.482], [8.003, 6.049, 11.56], [5.989, 1.924, 11.712], [2.013, 1.924, 11.712], [2.001, 4.029, 12.954], [6.001, 4.029, 12.954], [4.001, 0.144, 13.041], [-0.001, 0.142, 13.058], [5.995, 6.29, 13.273], [2.005, 6.29, 13.273], [4.001, 2.611, 13.364], [-0.001, 2.591, 13.343], [6.003, 0.86, 14.133], [2.0, 0.86, 14.133], [-0.001, 4.876, 14.35], [4.001, 4.889, 14.356], [1.989, 3.259, 15.071], [6.014, 3.259, 15.07], [4.001, 7.232, 15.072], [-0.001, 7.23, 15.067], [-0.002, 1.701, 15.833], [5.999, 5.69, 15.853], [2.004, 5.689, 15.853], [4.001, 1.7, 15.849], [6.004, 0.125, 16.696], [1.999, 0.125, 16.696], [4.002, 4.102, 16.728], [-0.001, 4.11, 16.743], [5.995, 2.534, 17.611], [2.008, 2.534, 17.611], [4.001, 6.549, 17.617], [-0.001, 6.554, 17.633], [5.985, 4.964, 18.407], [2.017, 4.964, 18.407], [4.002, 0.945, 18.404], [-0.001, 0.963, 18.387], [6.029, 7.375, 19.241], [1.974, 7.375, 19.24], [4.001, 3.385, 19.254], [-0.0, 3.357, 19.307], [6.004, 1.787, 20.107], [1.999, 1.787, 20.108], [4.002, 5.82, 20.106], [-0.001, 5.773, 20.059], [5.994, 4.222, 20.913], [2.01, 4.222, 20.913], [4.002, 0.233, 20.976], [-0.001, 0.196, 20.906], [6.103, 6.633, 21.792], [1.9, 6.632, 21.792], [4.002, 2.657, 21.697], [-0.001, 2.625, 21.734]]}}], "notes_on_the_results": {"notes": ["in cell 1 the two interfaces together are rich in the semiconductor's anions, as the search could choose among a face's endings and add atoms; a real contact with fewer to draw on could have another barrier", "at hole barriers under 0.00 eV the Fermi level is inside r²SCAN's own valence band, whose holes may hold the barrier up", "in 1 of its 2 cells the two crystals have mixed, so the interface isn't abrupt: the barrier there is that of the mixed layer found, and not of the contact's own crystal and face, and the interface energy includes the heat of that reaction, as far as this thin cell and short search let it go", "the search could add or remove atoms at the chemical potentials given, as if from a reservoir, and the interface energy includes what that gained; had the two crystals been their only source, with pure elements left over, the same cells would give 1.01 J/m², or less if those elements reacted in turn"]}, "run_times": ["structure search with the learned potential PET-MAD, 7 runs (127 to 216 atoms): 686 to 1,231 s each on 16 vCPUs (AMD EPYC).", "r²SCAN relaxation in our DFT code, 2 runs (134 to 139 atoms): 121 to 153 s each on 16 vCPUs (AMD EPYC, Intel Xeon).", "r²SCAN single point in our DFT code (139 atoms): 1,455 s on 16 vCPUs (Intel Xeon).", "r²SCAN single point in our DFT code (134 atoms): 219 s on 16 vCPUs (Intel Xeon)."]}